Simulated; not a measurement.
{"formula": "Na6PbI8", "space_group": "Fm-3m", "property": "Bader charges", "method": {"name": "r²SCAN+rVV10, with Bader's analysis of the density", "program": "our DFT code", "known_error": "In our tests on over 100 crystals, our DFT code's and VASP's mean charges of an element differed by 0.01 e in the median, and by about 0.3 e at most, in perchlorates, where our DFT code's match a calculation with all the electrons."}, "notes": ["Sites are numbered by element in the order of the structure's list, and are given only where an element's atoms differ by 0.05 e or more.", "A Bader charge is not an oxidation state: in a salt it's usually smaller, and in an alloy it also counts how the atoms share the space.", "Our own script averages the atoms' charges, and gives any maximum of the density on a bond between two like atoms of a non-metal or metalloid to those atoms.", "The values leave out spin–orbit coupling.", "The remaining notes are on the crystal's structure and ground state.", "Without spin–orbit coupling, the gap in r²SCAN+rVV10 of a halide of Tl or Pb is typically about 10% too narrow.", "With spin–orbit coupling a gap in r²SCAN+rVV10 is usually too narrow, so it needn't be nearer the real one than the gap without."], "values": {"mean_charges_e": {"Na": 0.87, "Pb": 0.99, "I": -0.77}, "charges_of_unlike_sites_e": {"I1": -0.87, "I2": -0.74}, "mean_basin_volumes_Å3": {"Na": 10.2, "Pb": 26.5, "I": 54.3}}, "structure": {"cell": {"a": 12.799}, "sites": [["Na", "24d", 0, 0.25, 0.25], ["Pb", "4a", 0, 0, 0], ["I", "8c", 0.25, 0.25, 0.25], ["I", "24e", 0.2524, 0, 0]], "relaxed_in": "r²SCAN+rVV10", "starting_structure": "a calculated one from the Alexandria database"}, "ground_state": {"method": "r²SCAN+rVV10", "program": "our DFT code", "energy_above_hull_meV_per_atom": 1, "magnetic_order": "none"}, "run_times": {"this_property": ["Our DFT code, r²SCAN+rVV10 single point with Bader charges (15 atoms, 4×4×4 k-mesh): 43 s on 4 vCPUs (Intel Xeon)."]}}